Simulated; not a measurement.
{"material": "amorphous SiO₂/largely crystalline HfO₂ with an oxide layer of P, at 3.6×10¹⁴ cations/cm²", "family": "thinner and thicker dipole layers between amorphous silica and largely crystalline hafnia", "design": {"dopant": "P", "codopant": null, "share": 50, "cations": 4}, "added_cations_1e14_per_cm2": {"P": 3.63}, "method": "Learned potentials made this structure. NEP89 quenched the two films, and PET-MAD relaxed them, and then, with every mass set to 25 u, melted the middle of the stack at 5000 K, held it at 3200 K for 4.5 ps, cooled it to 1400 K in 9 ps and then to 100 K, and relaxed it. r²SCAN at 500 eV (PAW, Γ point, dipole correction) then relaxed it for up to 12 steps, towards 0.12 eV/Å. Atoms tagged 0 stayed where the potentials put them, and those tagged 2 moved as one body. The undoped stacks' and crystalline oxides' values were calculated beforehand in the DFT code, with the same PAW files. A threshold shift is the vacuum step of a blank, which is the same stack with a layer of HfO₂, less this stack's. In trials with P alone, at eight cations a cell, no chain of bonds joined the silica to the hafnia in 3 of 16 cells. The shift of such a cell is that of two separate faces with the oxide between them, and not of a bonded gate stack. The blank's layer has as many cations as this one. What HSE06 adds to the blank is taken from a blank with eight. No cell was tested for whether bonds still join the silica to the hafnia.", "check_against_measurements": "At this dose the method failed its check. With La, Al and Y, mean shifts from the blank were 0.165 V off, where predicting no shift gives 0.166, though the three came out in the measured order. From the stack with no layer, which wasn't the check's zero, they were 0.05 V off. The measured values were interpolated or scaled from other doses, and the other elements and quantities are unchecked at this one. No measured shift was compared for P.", "limits": "There is no silicon channel, gate metal or fixed charge, and the layer was put at the interface by hand. The potentials have no explicit long-range electrostatics. PET-MAD's energies favour large dipoles more than r²SCAN's do, so it probably exaggerates differences between layers. The slab's free faces can set its gap. The melt's height is fixed by an assumed volume for each oxide, which the added thickness mostly repeats.", "note": "This is one small glass. Its step scatters from glass to glass by 0.6 to 1.2 V, depending on the layer, so only the mean of many is a prediction. A state's shares are as the DFT code divides it among the atoms, and another division would give other shares.", "zero_of_the_shifts": "The blank only adds HfO₂ to HfO₂, which should shift nothing, yet its vacuum step lies 0.21 ± 0.05 V from that of the stack with no layer, for an unknown cause. So the zero of these shifts is unsure by about that much, and those from the blank were mostly more negative than the measured ones.", "threshold_shift_of_all_cells_V": {"mean": -0.43, "standard_error": 0.091, "cells": 123, "mean_from_the_stack_with_no_layer": -0.207}, "r2SCAN": {"vacuum_step_hafnia_less_silica_eV": -2.266, "slab_gap_eV": 3.902, "highest_filled_state_shares": {"Si": 0.04, "O": 0.95, "Hf": 0.01, "P": 0.0}, "lowest_empty_state_shares": {"Si": 0.0, "O": 0.39, "Hf": 0.61, "P": 0.0}, "threshold_shift_V": 0.708, "largest_force_left_eV_per_angstrom": 0.16, "dopants": {"P": {"effective_coordination_number": 3.94, "oxygen_bond_angstrom": 1.535, "share_of_its_oxygens_on_Si": 0.31, "share_of_its_oxygens_on_Hf": 0.75}}, "Si_O_Si_bridges": 42, "oxygens_on_one_Si": 12, "O_O_bonds": 0}, "structure_from_the_learned_potentials": {"cell_angstrom": [10.5, 10.5, 29.0], "elements": "Si O Si O Si O Si Si O O O Si O Si O O O Si O O O O Si O Si O O O O Si O O O O O O Si Si Si Si Si O O O O O Si O O O O O O O O O Si O O O Si Si O O O Si O Si O O Si Si O O Hf Hf O O Hf O Hf O O O O Hf Hf O Hf O Hf O O Hf O O O O O Hf O Hf O O O O Hf O O O O Hf O O Hf O O Hf Hf O O Hf O Hf Hf O Hf O O O Hf O O O Hf O O O O O O Hf Hf O O O P O O O O O O P O O P P", "tags": "01010000111111011111110110011001001011101000011110000010000101001101001012122112212112211222111221112121111122121111221112221212122122122212122211111111111111", "positions_angstrom": [[3.743, 9.258, 7.529], [5.372, 3.403, 11.222], [0.996, 9.025, 6.687], [3.95, 1.232, 10.976], [5.669, 6.847, 7.695], [3.729, 0.395, 7.742], [1.188, 6.043, 6.368], [9.689, 3.949, 6.136], [9.954, 2.29, 14.355], [2.149, 8.286, 12.573], [8.754, 4.482, 12.876], [8.713, 1.487, 9.572], [1.155, 7.451, 10.381], [1.504, 4.157, 11.155], [6.398, 7.084, 9.12], [8.037, 9.008, 12.668], [4.596, 2.087, 13.326], [7.611, 4.906, 13.896], [0.379, 4.667, 10.116], [10.428, 9.664, 12.302], [6.116, 4.371, 13.541], [0.733, 3.091, 12.054], [3.985, 4.706, 6.489], [8.826, 0.462, 10.872], [3.8, 0.899, 12.547], [5.349, 4.508, 5.563], [6.988, 3.467, 7.397], [8.864, 2.85, 10.375], [5.886, 8.157, 13.67], [10.188, 5.199, 8.802], [9.614, 4.097, 7.764], [2.246, 0.502, 12.918], [8.946, 6.193, 9.086], [3.477, 3.138, 6.728], [2.05, 5.524, 11.903], [4.702, 2.614, 8.809], [5.886, 2.958, 12.709], [7.245, 7.622, 12.894], [4.2, 2.723, 10.335], [4.295, 1.884, 7.425], [9.03, 9.474, 11.469], [2.595, 9.152, 6.379], [4.532, 5.652, 7.739], [8.241, 4.316, 5.431], [0.747, 9.041, 8.298], [2.805, 3.537, 10.397], [1.33, 6.975, 11.951], [8.716, 8.473, 10.214], [7.728, 6.533, 14.01], [8.18, 1.117, 6.393], [0.695, 7.567, 6.02], [9.844, 1.242, 8.402], [0.072, 10.287, 6.199], [0.232, 5.026, 5.55], [1.771, 9.978, 10.552], [2.716, 5.594, 5.964], [6.854, 4.629, 6.246], [5.634, 1.477, 6.612], [7.288, 1.22, 8.804], [7.27, 2.164, 12.752], [9.772, 1.103, 6.751], [0.662, 2.399, 15.344], [5.046, 8.304, 7.192], [3.22, 8.6, 8.922], [7.244, 6.819, 11.471], [7.842, 7.091, 9.934], [6.85, 6.189, 6.755], [1.722, 8.719, 9.536], [0.929, 5.877, 7.979], [10.278, 2.436, 5.952], [1.54, 9.751, 12.138], [7.044, 1.832, 7.307], [3.749, 8.224, 19.845], [3.078, 3.037, 21.556], [3.292, 10.144, 19.404], [1.829, 6.529, 23.143], [5.932, 4.784, 23.566], [10.028, 5.928, 16.326], [2.893, 8.292, 16.835], [0.682, 4.78, 23.569], [1.83, 3.032, 23.143], [4.236, 2.835, 17.804], [8.327, 3.031, 21.557], [9.509, 5.294, 19.583], [8.203, 7.404, 17.499], [9.741, 8.279, 22.038], [7.079, 3.032, 23.143], [3.605, 4.532, 15.841], [3.094, 2.878, 19.444], [0.685, 8.28, 23.563], [4.492, 8.284, 22.038], [5.606, 10.033, 21.753], [4.324, 4.821, 19.623], [9.256, 2.68, 12.37], [4.488, 9.925, 12.859], [0.684, 1.282, 23.566], [8.326, 6.535, 21.556], [1.747, 9.432, 18.212], [3.945, 6.606, 17.622], [5.879, 0.554, 16.961], [3.125, 4.785, 23.515], [8.241, 6.942, 19.491], [0.355, 6.528, 21.753], [4.32, 1.271, 19.987], [1.112, 3.8, 16.4], [1.817, 4.428, 19.103], [8.018, 10.006, 19.554], [6.892, 8.349, 19.744], [0.357, 3.032, 21.752], [3.076, 10.031, 21.555], [1.409, 6.774, 18.185], [9.742, 4.78, 22.04], [1.879, 1.3, 19.192], [7.015, 9.384, 16.595], [0.364, 0.388, 18.187], [1.402, 8.257, 15.655], [8.376, 1.285, 23.514], [1.828, 10.03, 23.14], [0.064, 7.083, 14.879], [3.973, 8.608, 15.097], [4.186, 10.01, 17.54], [9.742, 1.282, 22.039], [5.934, 1.282, 23.568], [7.078, 6.533, 23.142], [4.773, 4.696, 17.533], [3.126, 8.282, 23.513], [2.88, 6.383, 19.424], [3.126, 1.284, 23.508], [6.687, 0.626, 18.711], [8.373, 4.783, 23.511], [4.492, 4.783, 22.039], [9.116, 8.515, 15.432], [8.377, 8.282, 23.515], [8.326, 10.033, 21.557], [0.152, 5.079, 17.972], [5.606, 3.032, 21.754], [3.077, 6.532, 21.556], [5.935, 8.285, 23.566], [7.954, 4.313, 15.378], [0.353, 10.031, 21.753], [9.524, 8.32, 19.932], [4.494, 1.282, 22.037], [7.08, 10.032, 23.144], [5.605, 6.534, 21.752], [1.674, 5.575, 14.678], [2.064, 2.963, 14.534], [7.736, 3.614, 16.736], [0.716, 1.247, 16.45], [6.959, 2.31, 16.504], [6.76, 4.597, 17.504], [9.158, 9.723, 17.668], [9.063, 3.502, 17.445], [5.569, 10.489, 14.95], [4.987, 9.308, 14.199], [9.644, 0.856, 19.717], [10.499, 6.9, 12.867], [2.201, 4.328, 15.305], [8.375, 8.713, 16.729]]}, "structure_after_r2SCAN": {"cell_angstrom": [10.5, 10.5, 29.0], "elements": "Si O Si O Si O Si Si O O O Si O Si O O O Si O O O O Si O Si O O O O Si O O O O O O Si Si Si Si Si O O O O O Si O O O O O O O O O Si O O O Si Si O O O Si O Si O O Si Si O O Hf Hf O O Hf O Hf O O O O Hf Hf O Hf O Hf O O Hf O O O O O Hf O Hf O O O O Hf O O O O Hf O O Hf O O Hf Hf O O Hf O Hf Hf O Hf O O O Hf O O O Hf O O O O O O Hf Hf O O O P O O O O O O P O O P P", "tags": "01010000111111011111110110011001001011101000011110000010000101001101001012122112212112211222111221112121111122121111221112221212122122122212122211111111111111", "positions_angstrom": [[3.743, 9.258, 7.529], [5.295, 3.358, 11.242], [0.996, 9.025, 6.687], [3.899, 1.185, 10.925], [5.669, 6.847, 7.695], [3.729, 0.395, 7.742], [1.188, 6.043, 6.368], [9.689, 3.949, 6.136], [9.917, 1.869, 14.286], [2.125, 8.19, 12.543], [8.796, 4.296, 13.057], [8.712, 1.449, 9.576], [1.14, 7.412, 10.336], [1.48, 4.11, 11.138], [6.398, 7.084, 9.12], [8.044, 8.858, 12.672], [4.595, 1.937, 13.308], [7.567, 4.74, 13.955], [0.342, 4.646, 10.127], [10.405, 9.586, 12.307], [6.085, 4.223, 13.557], [0.723, 3.058, 12.075], [3.985, 4.706, 6.489], [8.827, 0.412, 10.885], [3.791, 0.795, 12.478], [5.349, 4.508, 5.563], [6.988, 3.467, 7.397], [8.875, 2.8, 10.395], [5.823, 7.93, 13.408], [10.188, 5.199, 8.802], [9.614, 4.097, 7.764], [2.273, 0.359, 12.928], [8.946, 6.193, 9.086], [3.477, 3.138, 6.728], [2.102, 5.472, 11.829], [4.702, 2.614, 8.809], [5.857, 2.84, 12.683], [7.287, 7.44, 12.833], [4.152, 2.688, 10.315], [4.295, 1.884, 7.425], [9.006, 9.412, 11.478], [2.595, 9.152, 6.379], [4.532, 5.652, 7.739], [8.241, 4.316, 5.431], [0.747, 9.041, 8.298], [2.742, 3.462, 10.345], [1.327, 6.89, 11.884], [8.659, 8.463, 10.199], [7.68, 6.372, 14.003], [8.18, 1.117, 6.393], [0.695, 7.567, 6.02], [9.844, 1.242, 8.402], [0.072, 10.287, 6.199], [0.232, 5.026, 5.55], [1.738, 9.934, 10.56], [2.716, 5.594, 5.964], [6.854, 4.629, 6.246], [5.634, 1.477, 6.612], [7.288, 1.22, 8.804], [7.247, 2.063, 12.676], [9.772, 1.103, 6.751], [0.597, 1.932, 15.314], [5.046, 8.304, 7.192], [3.22, 8.6, 8.922], [7.342, 6.639, 11.428], [7.843, 7.058, 9.908], [6.85, 6.189, 6.755], [1.719, 8.694, 9.524], [0.929, 5.877, 7.979], [10.278, 2.436, 5.952], [1.514, 9.653, 12.134], [7.044, 1.832, 7.307], [3.764, 7.857, 19.819], [3.003, 2.665, 21.494], [3.363, 9.756, 19.303], [1.754, 6.157, 23.08], [5.857, 4.412, 23.504], [10.094, 5.537, 16.345], [3.078, 8.046, 16.612], [0.608, 4.408, 23.506], [1.755, 2.66, 23.08], [4.17, 2.477, 17.757], [8.252, 2.659, 21.494], [9.357, 4.819, 19.613], [8.183, 6.974, 17.424], [9.666, 7.908, 21.976], [7.004, 2.66, 23.08], [3.435, 4.177, 15.847], [3.033, 2.462, 19.388], [0.61, 7.908, 23.5], [4.417, 7.912, 21.976], [5.531, 9.661, 21.69], [4.205, 4.484, 19.574], [9.264, 2.536, 12.375], [4.536, 9.823, 12.669], [0.61, 0.91, 23.503], [8.251, 6.163, 21.493], [1.868, 8.988, 18.056], [3.711, 6.311, 17.528], [5.984, 0.187, 16.802], [3.05, 4.413, 23.452], [8.175, 6.528, 19.434], [0.28, 6.156, 21.69], [4.321, 0.899, 19.924], [0.966, 3.336, 16.332], [1.803, 3.97, 18.89], [7.999, 9.603, 19.482], [6.839, 7.971, 19.624], [0.282, 2.66, 21.69], [3.001, 9.659, 21.492], [1.018, 6.342, 18.595], [9.667, 4.408, 21.977], [1.886, 0.839, 19.123], [7.071, 8.972, 16.45], [0.383, -0.116, 18.144], [1.531, 7.666, 15.596], [8.301, 0.913, 23.452], [1.753, 9.658, 23.077], [0.101, 6.612, 14.826], [3.986, 8.507, 14.859], [4.295, 9.703, 17.433], [9.667, 0.91, 21.976], [5.859, 0.91, 23.505], [7.003, 6.161, 23.079], [4.616, 4.341, 17.535], [3.052, 7.91, 23.45], [2.726, 6.084, 19.382], [3.051, 0.912, 23.445], [6.772, 0.282, 18.545], [8.298, 4.411, 23.448], [4.417, 4.411, 21.977], [9.236, 8.102, 15.412], [8.302, 7.91, 23.452], [8.251, 9.662, 21.494], [0.05, 4.625, 18.01], [5.531, 2.66, 21.691], [3.002, 6.16, 21.493], [5.86, 7.913, 23.503], [7.807, 4.198, 15.472], [0.278, 9.659, 21.69], [9.441, 7.928, 19.88], [4.419, 0.91, 21.974], [7.005, 9.66, 23.081], [5.53, 6.162, 21.689], [1.516, 4.999, 14.488], [2.049, 2.445, 14.566], [7.595, 3.339, 16.732], [0.637, 0.761, 16.406], [6.848, 2.051, 16.364], [6.604, 4.237, 17.574], [9.171, 9.268, 17.63], [8.913, 3.153, 17.429], [5.754, 10.222, 14.748], [5.046, 9.143, 13.962], [9.655, 0.423, 19.639], [10.501, 6.733, 12.79], [2.08, 3.853, 15.258], [8.413, 8.276, 16.66]]}, "run_times": ["melt and quench of 2 cells with the learned potential PET-MAD, 64 runs (158 atoms): 2,179 to 6,415 s each on 4 vCPUs (AMD EPYC, Intel Xeon).", "r²SCAN relaxation, 128 runs (158 atoms): 103 to 735 s each on 16 vCPUs (AMD EPYC, Intel Xeon).", "HSE06 single point, 4 runs (158 atoms): 361 to 470 s each on 16 vCPUs (AMD EPYC)."]}